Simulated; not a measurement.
{"formula": "Ca2MgIn5", "space_group": "I4/mmm", "property": "electric field gradients and quadrupole couplings", "method": {"name": "r²SCAN", "program": "dft", "known_error": "In our tests on 74 crystals, 83 quadrupole couplings of various elements lay typically 10% from the measured ones, and within 25% four times in five, though small ones can be far off."}, "notes": ["The gradients are for atoms at rest. Vzz is the tensor's principal value of largest size. A coupling is the size of eQVzz/h, for the isotope's tabulated quadrupole moment Q (Stone, IAEA, INDC(NDS)-0833, 2021). A site's number counts its element's sites in the structure's order.", "Spin–orbit coupling is left out, which can move the gradients at and beside In. In our tests it moved some heavy elements' by next to nothing, and Bi's in Bi₂Se₃ by over half."], "caution": "Some of these results are doubtful; see the notes after them.", "values": {"sites": {"Ca": {"Vzz_1e21_V_per_m2": -0.18, "asymmetry": 0.32, "isotope": "43Ca", "quadrupole_coupling_size_MHz": 0.176, "highest_NQR_line_MHz": 0.037}, "Mg": {"Vzz_1e21_V_per_m2": 0.14, "asymmetry": 0.0, "isotope": "25Mg", "quadrupole_coupling_size_MHz": 0.675, "highest_NQR_line_MHz": 0.203}, "In1": {"Vzz_1e21_V_per_m2": 5.25, "asymmetry": 0.0, "Vzz_axis": "along c", "isotope": "115In", "quadrupole_coupling_size_MHz": 98.0, "highest_NQR_line_MHz": 16.3}, "In2": {"Vzz_1e21_V_per_m2": 7.43, "asymmetry": 0.67, "Vzz_axis": "at 30° to its shortest bond (to In)", "isotope": "115In", "quadrupole_coupling_size_MHz": 139, "highest_NQR_line_MHz": 22.2}}}, "structure": {"cell": {"a": 6.628, "c": 9.218}, "sites": [["Ca", "4c", 0, 0.5, 0], ["Mg", "2a", 0, 0, 0], ["In", "2b", 0, 0, 0.5], ["In", "8f", 0.25, 0.25, 0.25]], "relaxed_in": "r²SCAN", "starting_structure": "a calculated one from the Alexandria database"}, "ground_state": {"method": "r²SCAN", "program": "dft", "energy_above_hull_meV_per_atom": 85, "magnetic_order": "none"}, "notes_on_the_results": {"notes": ["By Löwdin's projections, In1's p orbital along the axis of Vzz holds 0.59 electrons, and the two across it 0.72 each on average; In2's p orbital along the axis of Vzz holds 0.62 electrons, and the two across it 0.82 each on average. These counts move charge from anions to cations, so they compare only between sites with like neighbours, and to about 0.03 electron. In our tests an imbalance of under 0.2 electron followed the gradient poorly.", "At Ca and Mg, a coarser mesh of k-points may change the gradient by up to a quarter, or by 0.04 × 10²¹ V/m² where it is small."]}, "run_times": {"this_property": ["r²SCAN single point with electric field gradients (8 atoms, 2,000 k-points): 13 s on 16 vCPUs (Intel Xeon).", "r²SCAN single point with electric field gradients (8 atoms, 10×10×10 k-mesh): 19 s on 4 vCPUs (AMD EPYC).", "r²SCAN single point (8 atoms, 432 k-points): 15 s on 4 vCPUs (AMD EPYC).", "Together these used 5.7 vCPU-minutes."]}}